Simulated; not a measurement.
{"formula": "NaLaMgTeO6", "space_group": "P2_1/m", "property": "band gap", "method": {"name": "HSE06, without phonons or spin–orbit coupling, but for the values that name the coupling", "program": "dft"}, "notes": ["The change that spin–orbit coupling makes to the gap is from HSE06 made self-consistent with it.", "Coordinates of k are in the reciprocal axes of the conventional cell."], "structure": {"cell": {"a": 5.569, "b": 5.542, "c": 7.86, "beta": 90.29}, "sites": [["Na", "2e", 0.2364, 0.25, 0.4993], ["La", "2e", 0.2451, 0.25, 0.0012], ["Mg", "2e", 0.7484, 0.25, 0.2682], ["Te", "2e", 0.7445, 0.25, 0.7434], ["O", "2e", 0.6695, 0.25, 0.5132], ["O", "2e", 0.8069, 0.25, 0.9931], ["O", "4f", 0.0162, 0.5051, 0.2662], ["O", "4f", 0.4951, 0.509, 0.2008]], "relaxed_in": "r²SCAN", "starting_structure": "a calculated one from the Materials Project"}, "values": {"band_gap_eV": 4.72, "gap_type": "indirect, but nearly direct", "valence_top_at": "zone-boundary point k = (0, 0, 0.5)", "conduction_bottom_at": "Γ", "least_direct_gap_eV": 4.74, "least_direct_gap_at": "Γ", "band_gap_with_spin_orbit_eV": 4.72, "least_direct_gap_with_spin_orbit_eV": 4.74}, "ground_state": {"method": "r²SCAN", "program": "dft", "energy_above_hull_meV_per_atom": 0, "band_gap_eV": 3.65, "band_gap_with_spin_orbit_eV": 3.66, "magnetic_order": "none"}, "notes_on_the_results": {"on_the_method": {"known_error": "In our tests on crystals other than halides to which it gave 4 to 6 eV, HSE06 missed 14 measured band gaps by 0.4 eV on average, nearly always too narrow, and 28 edges of absorption by as much, either way."}}, "run_times": {"this_property": ["HSE06 single point with band energies, 2 runs (20 atoms): 18 s (18 k-points, bands at 1 k-point) and 25 s (24 k-points, bands at 5 k-points) on 16 vCPUs (AMD EPYC).", "HSE06+SOC single point with band energies (20 atoms, 18 k-points, bands at 1 k-point): 2.5 min on 16 vCPUs (AMD EPYC).", "Together these used 51 vCPU-minutes."]}}